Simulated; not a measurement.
{"formula": "Ti4AuAlN2", "space_group": "P-6m2", "property": "optical response and colour of a metal", "method": {"name": "r²SCAN", "program": "dft", "known_error": "In our tests on 21 metals, its reflectance near 633 nm missed the measured one by 4 percentage points in the median, but by 19 to 28 in copper, TiN and AuAl₂, and in an earlier test by 38 in VN."}, "notes": ["The spectrum is that of independent particles, without local fields or spin–orbit coupling. The free electrons' damping isn't calculated, but taken as 0.1 eV. The transitions between bands are smeared by 0.1 eV, and their lifetimes, which would smooth peaks and dips, are left out.", "A reflectance is a flat surface's at normal incidence, and the colour is that of its mirror reflection in daylight. They and ε are means over polarisations. The film is free-standing and has that mean ε, and the sunlight is AM1.5G. The sphere is far smaller than the wavelength, and a value for a range is a mean over photon energy.", "The lowest plasmon is taken as the first energy at which ε₁ rises through zero with an ε₂ under 2, or under 5 if that zero is sharp. The strongest peak of energy loss can lie far higher. Over 8 eV ε₁ often grazes zero, so the plasmon can be many eV wide, and another zero could have counted. Its energy hasn't been tested against measurement."], "structure": {"cell": {"a": 2.998, "c": 13.56}, "sites": [["Ti", "2g", 0, 0, 0.3358], ["Ti", "2h", "1/3", "2/3", 0.1665], ["Au", "1a", 0, 0, 0], ["Al", "1d", "1/3", "2/3", 0.5], ["N", "2i", "2/3", "1/3", 0.2498]], "relaxed_in": "r²SCAN", "starting_structure": "a calculated one from the Open Quantum Materials Database"}, "values": {"unscreened_plasma_energy_of_free_electrons_eV": 2.66, "least_unscreened_plasma_energy_over_polarisations_eV": 2.22, "polarisation_of_plasmon_and_onset": "across c", "lowest_plasmon_eV": 14.19, "interband_onset_eV": null, "reflectance_percent": {"450 nm": 53, "550 nm": 53, "633 nm": 51, "650 nm": 52}, "permittivity_at_633_nm": {"ε1": 1.5, "ε2": 18}, "interband_ε2": {"0.5 eV": 51, "0.75 eV": 57, "1 eV": 44, "1.25 eV": 35, "1.5 eV": 33, "2 eV": 18, "3 eV": 13, "5 eV": 11}, "colour_CIELAB": {"L*": 77, "a*": -1, "b*": -1, "C*": 1}, "sunlight_absorbed_by_an_opaque_piece_percent": 42, "daylight_through_a_10_nm_film_percent": 23, "width_of_hyperbolic_range_eV": 0.0, "absorption_of_a_small_sphere_in_water_um2_per_um3": {"400 to 700 nm": 15, "700 to 1350 nm": 4.5}, "mean_interband_ε2_from_800_to_2500_nm": 45}, "ground_state": {"method": "r²SCAN", "program": "dft", "energy_above_hull_meV_per_atom": 23, "magnetic_order": "none"}, "notes_on_the_results": {"notes": ["The free electrons' plasma energy is 2.66 eV (2.8 across c and 2.2 along c). The plasmon is given for light polarised across c, where the crystal conducts best. That polarisation's ε₁ first rises through zero at 0.35 eV, but with an ε₂ of 61 that is too damped to count as a plasmon. The lowest zero that is sharp, or has little loss, is the plasmon at 14.19 eV.", "Up to 8 eV, the mean ε₂ of the transitions between bands has local peaks of 58 at 0.7 eV and 11 at 5.0 eV. For light polarised across c, the ε₂ of the transitions between bands is already over 1 at 0.3 eV, the lowest energy that is looked at, so no onset is given. A clear window, in which it stays under 1 just above the plasmon, is looked for only where the plasmon lies under 5 eV.", "At 633 nm, by axis, ε is 2.9 + 19i across c and −1.2 + 16i along c.", "Between 0.5 and 5 eV, a small sphere of it in water absorbs with its most prominent peak at 3.76 eV, where its cross-section for each volume is 42 μm² per μm³ and ε is −0.36 + 8.3i for the polarisation that absorbs most. The sphere's plasmon needs ε₁ near −3.5 and a small ε₂.", "From 3.06 eV to 3.51 eV, ε₁ is negative for one polarisation and positive for another, and that is the widest of several such stretches. But to count as hyperbolic it has to be larger in size than ε₂ in both, and no such range is 0.05 eV wide. Within that stretch it comes nearest at 3.28 eV, where ε is −3.4 + 11i across c and 1.3 + 10i along c."]}, "run_times": {"this_property": ["r²SCAN single point with independent-particle optics (8 atoms, 900 k-points, 95 bands, k·p interpolation between the k-points): 79 s on 4 vCPUs (AMD EPYC)."]}}